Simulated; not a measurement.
{"material": "amorphous Sn₅₂Zn₃₉Ga₉ oxide", "family": "amorphous oxide semiconductors", "design": {"base": "Sn", "second": "Ga", "second_percent": 9, "third": "Zn", "third_percent": 39, "fourth": null, "fourth_percent": 0}, "nominal_atomic_percent": {"Ga": 3.51, "O": 61.01, "Sn": 20.27, "Zn": 15.2}, "method": "One cell of this glass, which learned potentials quenched from the melt and DFT then relaxed. One cell's values scatter about the glass's. Springs kept the hot anions from pairing. So fast a quench leaves more disorder than a real glass has, and the composition may really crystallise or unmix. VASP then calculated the cells in r²SCAN+rVV10 at one k-point, without spin. A cell counts as relaxed if no force is over 0.15 eV/Å. A learned potential proposes how the ions follow a strain or a field, and directions in which it slides are pinned. That can leave one cell's modulus a fifth too high. The moduli are Voigt's averages, an upper bound. Neighbours are counted within 1.32 times the cation's usual distance to its three nearest anions, and their means are over the cations. The mean bond length averages each kind of bond's median. The formation energy is from the elements' crystals and molecules, whose runs had their own cutoff and k-meshes, with no correction. The electrons' responses are plain r²SCAN's. ε∞ is from our DFT code, by perturbation theory on a 3×3×3 mesh, with the cells as VASP had relaxed them. The ions' part of κ is VASP's, with Born charges from a finite field at one k-point. The spectrum is VASP's, of independent electrons on a 3×3×3 mesh, with the empty bands raised by HSE06's shift. Tauc's line is fitted where α is 30,000 to 200,000 per cm, and no gap is given where it ends well below the cells' lowest transitions. The index is at 633 nm, from our DFT code's ε∞, with that spectrum's dispersion.", "check_against_measurements": {"summary": "Against measurements on dense films and bulk glasses of oxides and oxynitrides, this method's mean error, and its root-mean-square error in a change, were: density 1% low and 5% (45 cases); Young's modulus 18% low and 21% (29 cases); index 1% high and 3% (34 cases); dielectric constant κ 3% low and 37% (76 cases); Tauc gap 13% low and 23% (31 cases, and 1 with no value). Over amorphous materials of all sorts, they were 1% high and 2% for 50 bond lengths, and 1% high and 13% for 53 coordination numbers. No formation energy or thermal conductivity was compared. Those cases had ε∞ from VASP's finite field at one k-point, so the index and κ with our DFT code's ε∞ haven't been compared with measurements.", "properties": {"density": {"bar": "met", "least_change_taken_as_resolved": "12%"}, "Young's modulus": {"bar": "missed, with an error in a change of 21% (23% among films), against a bar of 11% and 64% for predicting no change", "least_change_taken_as_resolved": "26%"}, "refractive index": {"bar": "missed, with an error in a change of 4.1% among films, against a bar of 3.5% and 19% for predicting no change", "least_change_taken_as_resolved": "7%"}, "dielectric constant κ": {"bar": "missed, with an error in a change of 37% (45% among films), against a bar of 15% and 90% for predicting no change", "least_change_taken_as_resolved": "57%"}, "mean bond length": {"bar": "missed, with an error in a change of 2.7% among films, against a bar of 2% and 22% for predicting no change", "least_change_taken_as_resolved": "4%"}, "mean coordination number": {"bar": "missed, with an error in a change of 13% (15% among films), against a bar of 10% and 69% for predicting no change", "least_change_taken_as_resolved": "17%"}}}, "atoms_in_the_cell": {"Ga": 4, "O": 61, "Sn": 20, "Zn": 15}, "density_g_per_cm3": 6.347, "youngs_modulus_gpa": 128.158, "mean_coordination": 5.231, "mean_bond_length_angstrom": 2.037, "formation_energy_ev_per_atom": -1.734, "static_dielectric_constant": 14.942, "refractive_index": 2.12, "bulk_modulus_gpa": 119.155, "shear_modulus_gpa": 48.518, "electronic_dielectric_constant": 4.281, "hse06_gap_between_levels_at_gamma_ev": 2.357, "failures": [], "structure_from_the_learned_potential": {"cubic_cell_side_angstrom": 10.676, "positions_angstrom": {"Ga": [[9.522, 0.903, 9.666], [6.646, 10.292, 1.205], [1.687, 7.546, 2.594], [0.478, 9.489, 7.895]], "O": [[6.218, 5.641, 7.324], [9.333, 2.456, 6.411], [0.628, 5.917, 8.953], [3.983, 3.729, 7.996], [0.316, 0.528, 5.325], [8.62, 7.542, 9.885], [7.109, 4.647, 2.103], [2.713, 10.503, 3.619], [0.651, 9.092, 2.021], [7.829, 0.736, 8.806], [9.2, 10.01, 10.541], [3.479, 8.043, 2.658], [10.331, 5.324, 5.653], [3.82, 6.346, 8.429], [4.138, 3.185, 0.422], [6.417, 3.526, 9.394], [1.738, 5.502, 2.7], [8.546, 7.277, 6.931], [6.351, 9.36, 10.297], [9.955, 4.145, 2.917], [8.081, 10.039, 2.386], [3.906, 8.658, 5.684], [0.875, 8.714, 9.599], [0.987, 3.432, 8.143], [0.839, 3.155, 4.967], [1.03, 3.819, 0.624], [9.275, 9.669, 7.626], [9.047, 4.494, 8.279], [6.488, 7.474, 1.877], [6.523, 1.399, 0.723], [6.466, 2.24, 6.844], [0.605, 7.944, 6.829], [5.289, 6.162, 4.96], [1.009, 6.942, 0.789], [9.592, 2.394, 10.656], [3.608, 8.467, 10.042], [4.641, 0.663, 8.4], [5.947, 6.168, 10.322], [6.229, 8.583, 7.664], [0.269, 0.764, 8.466], [3.334, 5.708, 0.196], [7.367, 3.877, 4.975], [2.455, 5.747, 6.067], [2.344, 9.898, 7.715], [1.015, 7.338, 4.313], [2.855, 2.501, 2.751], [0.359, 1.067, 2.711], [9.114, 7.269, 1.846], [2.54, 1.662, 6.211], [5.789, 2.507, 3.2], [2.92, 0.587, 0.45], [5.195, 10.438, 2.358], [6.31, 8.674, 4.557], [4.378, 5.112, 2.548], [9.424, 8.936, 4.295], [7.9, 0.228, 5.221], [9.285, 5.14, 0.274], [8.129, 6.659, 4.487], [5.024, 0.58, 5.406], [8.521, 2.019, 3.476], [4.531, 3.655, 5.376]], "Sn": [[2.187, 6.994, 9.733], [4.408, 2.113, 6.799], [6.711, 1.761, 4.82], [6.744, 7.175, 6.023], [0.596, 1.978, 6.846], [4.76, 4.564, 9.747], [2.82, 4.189, 1.589], [7.629, 6.125, 0.789], [1.87, 1.519, 4.213], [5.782, 4.523, 3.778], [7.843, 9.252, 8.968], [9.938, 7.341, 5.424], [10.222, 8.392, 0.486], [9.484, 0.221, 3.863], [7.809, 8.212, 3.222], [9.382, 3.689, 4.735], [4.424, 9.432, 3.901], [10.426, 4.027, 9.685], [4.313, 5.285, 6.632], [3.111, 10.337, 9.445]], "Zn": [[1.452, 5.074, 4.509], [4.485, 1.603, 1.722], [0.977, 5.144, 7.192], [7.299, 3.927, 7.67], [2.246, 7.833, 5.816], [5.256, 7.685, 9.25], [10.495, 2.659, 1.76], [7.375, 2.749, 1.812], [10.567, 5.513, 1.744], [4.858, 9.842, 6.882], [1.852, 10.527, 1.818], [6.212, 1.632, 9.481], [4.638, 6.833, 1.675], [9.233, 6.364, 8.46], [8.449, 0.737, 6.958]]}}, "structure_relaxed_by_dft": {"cubic_cell_side_angstrom": 10.644, "positions_angstrom": {"Ga": [[9.512, 0.875, 9.629], [6.651, 10.244, 1.193], [1.696, 7.521, 2.582], [0.522, 9.469, 7.839]], "O": [[6.183, 5.646, 7.311], [9.285, 2.448, 6.409], [0.598, 5.905, 8.918], [3.983, 3.783, 8.018], [0.315, 0.506, 5.338], [8.579, 7.505, 9.857], [7.104, 4.655, 2.099], [2.708, 10.474, 3.633], [0.63, 9.064, 2.037], [7.815, 0.714, 8.771], [9.166, 9.956, 10.507], [3.481, 8.044, 2.645], [10.268, 5.299, 5.659], [3.705, 6.593, 8.212], [4.155, 3.107, 0.457], [6.468, 3.484, 9.382], [1.776, 5.501, 2.669], [8.499, 7.299, 6.924], [6.316, 9.337, 10.238], [9.975, 4.158, 2.938], [8.099, 10.004, 2.372], [3.905, 8.563, 5.642], [0.906, 8.729, 9.564], [0.994, 3.407, 8.139], [0.815, 3.13, 4.973], [1.031, 3.794, 0.626], [9.279, 9.655, 7.596], [9.015, 4.471, 8.253], [6.5, 7.501, 1.833], [6.551, 1.385, 0.723], [6.433, 2.224, 6.836], [0.63, 7.906, 6.816], [5.256, 6.154, 4.932], [1.033, 6.928, 0.752], [9.566, 2.369, 10.625], [3.601, 8.432, 10.142], [4.594, 0.707, 8.44], [5.899, 6.146, 10.289], [6.179, 8.592, 7.621], [0.348, 0.737, 8.462], [3.29, 5.585, 0.033], [7.318, 3.868, 4.971], [2.414, 5.654, 6.001], [2.464, 9.81, 7.708], [0.986, 7.286, 4.288], [2.854, 2.528, 2.784], [0.368, 1.066, 2.723], [9.12, 7.23, 1.846], [2.53, 1.656, 6.231], [5.759, 2.518, 3.185], [2.882, 0.621, 0.49], [5.205, 10.415, 2.365], [6.305, 8.652, 4.519], [4.402, 5.131, 2.444], [9.399, 8.913, 4.317], [7.855, 0.232, 5.181], [9.249, 5.096, 0.287], [8.093, 6.626, 4.485], [4.966, 0.57, 5.399], [8.512, 2.03, 3.459], [4.51, 3.655, 5.384]], "Sn": [[2.189, 6.985, 9.637], [4.384, 2.13, 6.817], [6.646, 1.75, 4.807], [6.694, 7.193, 6.007], [0.581, 1.971, 6.836], [4.814, 4.464, 9.782], [2.817, 4.17, 1.559], [7.614, 6.123, 0.763], [1.873, 1.519, 4.221], [5.752, 4.532, 3.749], [7.811, 9.206, 8.903], [9.907, 7.316, 5.424], [10.208, 8.366, 0.479], [9.461, 0.22, 3.851], [7.814, 8.181, 3.212], [9.325, 3.682, 4.726], [4.425, 9.422, 3.911], [10.394, 4.009, 9.663], [4.275, 5.31, 6.617], [3.096, 10.288, 9.493]], "Zn": [[1.402, 5.022, 4.448], [4.479, 1.58, 1.761], [0.963, 5.118, 7.169], [7.285, 3.915, 7.617], [2.258, 7.718, 5.78], [5.202, 7.674, 9.189], [10.455, 2.653, 1.765], [7.372, 2.752, 1.789], [10.55, 5.509, 1.731], [4.616, 9.801, 6.932], [1.837, 10.487, 1.841], [6.2, 1.582, 9.46], [4.647, 6.889, 1.627], [9.211, 6.344, 8.418], [8.4, 0.729, 6.923]]}}, "run_times": ["r²SCAN response to a field in our DFT code, 4 runs (100 atoms): 26 to 33 s each on one H100."]}